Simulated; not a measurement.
{"what": "The passage of one Sb atom through monolayer 1T-HfS₂ with two S vacancies, one in each face and as close as they can be.", "series": ["Metals through monolayer 1T-HfS₂ with two S vacancies, one in each face and as close as they can be (the metal changes)", "Sb through openings in monolayer 1T-HfS₂ (the opening changes)", "Sb through sheets with two chalcogen vacancies, one in each face and as close as they can be (the sheet changes)"], "method": "Plane-wave PAW DFT in our DFT code, with a smooth cutoff about 330 eV, Gaussian smearing of 0.01 eV, a dipole correction and a search for lower electronic states at each minimum and top. Structures, and every value that names no other method, are from r²SCAN+rVV10 on Γ alone, at its own lattice constant. The values of HSE06+rVV10, rev-vdW-DF2, RPBE are single points at those structures, and not their own minima or saddles. HSE06's rVV10 has our DFT code's own fitted damping. RPBE has no dispersion. Each value under energies includes the change that r²SCAN+rVV10 gave on a Γ-centred 3×3 k-mesh. The periodic cell is neutral, with one guest, and the sheet free-standing, with no substrate, metal film or field. Energies are static, with no zero-point or thermal terms, and with collinear spin and no spin–orbit coupling.", "search": "The learned potential PET-MAD-S 1.6 proposed the structures: it dropped the atom on up to ten spots of each face (or of one, where they're alike) and put it at 16 random places in the sheet, all within 3.4 Å of the defect's middle, and relaxed 9 ways through, of which 2 had their minima relaxed in DFT. The minima and tops given here were then relaxed in r²SCAN+rVV10, with every atom free and the cell fixed, the tops by a climbing elastic band. The atom was also dropped into the widest channel in r²SCAN+rVV10 itself. The path is the lowest over all those hops, which may be joined through copies by symmetry. Hops that looked far lower than the highest weren't climbed. No path was tried on which the atom stays behind in place of one of the sheet's, so a lower route may exist.", "lab_check": "The barriers are unchecked, as we found no measured one for a metal's passage through a known opening. Against related measurements, mostly on supported sheets or bulk crystals, r²SCAN+rVV10 missed two of our marks. Taking a top under the free atom's energy plus 0.3 eV as passable, it gave 4 of 5 reported outcomes (3 of them inferred with DFT's help), but not the only one that was blocked, Au at bilayer silica. For K on graphene it gave a binding 46% (0.46 eV) stronger, and a height just over 7% lower, than those on graphite, against marks of 25% and 7%. It met our marks on 6 bond lengths in graphene's holes (1.2% off on average; 4 are EXAFS fits of N-doped carbon powders) and on adatoms' sites and magnetism (5 of 6 right, but not Co's site).", "known_errors": "The search can miss a lower path or minimum. A second one, with other random starts and twice the effort, moved 5 of 58 random cases' barriers by over 0.1 eV: one down by 0.4 eV (53%), and four up by 8 to 14%. Another learned potential led DFT to a barrier over 0.1 eV lower in 2 of 27 (by 4 to 5%), and to such a deeper minimum in 1 of 28 (by 7% of its binding). Cells about twice as large moved 10 barriers by 0.05 eV on average (1.5% of their mean, but 45% of the smallest), and their binding energies by up to 7%, though the cases that depend most on the k-mesh weren't among them. In 4 cases VASP, on the same structures, differed by up to 0.02 eV in the barrier (at most 8%) and up to 0.13 eV in the binding energy (29% of that one).", "definitions": "A minimum counts if the guest has pulled none of the sheet's atoms from its place and lies within 4.2 Å of the defect's axis, or else only where no other was found. A landing is the lowest such one that an atom dropped from that side relaxed into, which can lie within the sheet, or at which the proposed paths stopped at over 1.9 Å from the middle on that side, if the way from there has the same top. A barrier is the path's top over that landing, so it leaves out the energy to get away again afterwards. The binding energy is the free atom's and the empty sheet's, less that of the deepest minimum that counts, which needn't lie on the path. A height is over the sheet's middle plane, as that lies about the atom. The solid metal is rhombohedral Sb.", "doubts": ["Some of these results are doubtful; see the notes after them."], "empty_sheet": {"cell": "Hf16S30", "unstrained_lattice_constant_A": 3.633, "faces_are_alike": true, "widest_straight_channel_radius_to_the_nuclei_A": 2.2, "cell_moment_muB": {"r²SCAN+rVV10": 2.0, "HSE06+rVV10": 2.0, "rev-vdW-DF2": 2.0, "RPBE": 2.0}, "about_the_moments": "On the finer k-mesh r²SCAN+rVV10 gives the cell 1.78 μB, so these moments, and the splitting of any levels, come partly from the coarser one.", "highest_filled_and_lowest_empty_level_from_the_upper_vacuum_eV": {"r²SCAN+rVV10": [-5.05, -4.95], "HSE06+rVV10": [-5.07, -4.81]}, "about": "This is the lowest form that was found from starts near the plain cut. One whose atoms have hopped to other sites could be lower.", "largest_move_as_the_opening_relaxed_A": 0.38}, "free_atom_moment_muB": {"r²SCAN+rVV10": 3.0, "HSE06+rVV10": 3.0, "rev-vdW-DF2": 3.0, "RPBE": 3.0}, "outcome": "In r²SCAN+rVV10 the opening holds the atom 3.9 eV more tightly than the perfect sheet does, so getting away costs more than passing.", "energies": {"barrier_from_above_eV": {"r²SCAN+rVV10": 2.47, "HSE06+rVV10": 2.49, "rev-vdW-DF2": 2.07, "RPBE": 2.23}, "binding_energy_eV": {"r²SCAN+rVV10": 4.38, "HSE06+rVV10": 4.71, "rev-vdW-DF2": 4.14, "RPBE": 3.28}, "top_over_the_free_atom_eV": {"r²SCAN+rVV10": -1.91, "HSE06+rVV10": -2.23, "rev-vdW-DF2": -2.07, "RPBE": -1.05}, "deepest_minimum_over_the_solid_metal_eV": {"r²SCAN+rVV10": -1.59}, "top_over_the_solid_metal_eV": {"r²SCAN+rVV10": 0.88}, "deepest_minimum_over_an_adatom_on_the_perfect_sheet_eV": {"r²SCAN+rVV10": -3.91, "HSE06+rVV10": -4.12, "rev-vdW-DF2": -3.34, "RPBE": -3.21}, "top_over_an_adatom_on_the_perfect_sheet_eV": {"r²SCAN+rVV10": -1.44, "HSE06+rVV10": -1.64, "rev-vdW-DF2": -1.27, "RPBE": -0.97}}, "agreement": {"barrier_from_above": "The 4 functionals span 0.42 eV (17% of r²SCAN+rVV10's value), and agree on the sign.", "binding_energy": "The 4 functionals span 1.43 eV (33% of r²SCAN+rVV10's value), and agree on the sign.", "top_over_the_free_atom": "The 4 functionals span 1.18 eV (62% of r²SCAN+rVV10's value), and agree on the sign."}, "rates": {"about": "log₁₀ of the passages a second of an atom at the upper landing, by Arrhenius's law with an assumed, and not calculated, attempt frequency of 10¹³ per second. It leaves out getting away on the far side, and the atom's leaving by easier ways.", "at_100_C": {"r²SCAN+rVV10": -20.4, "HSE06+rVV10": -20.6, "rev-vdW-DF2": -15.0, "RPBE": -17.1, "spread_in_decades": 5.7}, "at_400_C": {"r²SCAN+rVV10": -5.5, "HSE06+rVV10": -5.6, "rev-vdW-DF2": -2.5, "RPBE": -3.7, "spread_in_decades": 3.1}}, "landing_from_above": {"height_A": 1.93, "nearest_neighbours_A": {"Hf": [2.81, 2.81, 2.83]}, "guest_hirshfeld_moment_muB": 0.0, "guest_bader_charge_e": -1.04, "largest_move_of_a_sheet_atom_A": 0.56, "cell_moment_muB": {"r²SCAN+rVV10": 1.0, "HSE06+rVV10": 1.0, "rev-vdW-DF2": 1.0, "RPBE": 1.0}, "about_the_moments": "On the finer k-mesh r²SCAN+rVV10 gives the cell 0.73 μB, so these moments, and the splitting of any levels, come partly from the coarser one.", "highest_filled_and_lowest_empty_level_from_the_upper_vacuum_eV": {"r²SCAN+rVV10": [-5.19, -5.04], "HSE06+rVV10": [-5.23, -4.9]}}, "top_of_the_path": {"height_A": 0.0, "nearest_neighbours_A": {"Hf": [2.63, 2.63, 3.27, 3.27]}, "guest_hirshfeld_moment_muB": 0.0, "guest_bader_charge_e": -0.49, "largest_move_of_a_sheet_atom_A": 0.78, "cell_moment_muB": {"r²SCAN+rVV10": 1.0, "HSE06+rVV10": 1.0, "rev-vdW-DF2": 1.0, "RPBE": 1.0}, "about_the_moments": "On the finer k-mesh r²SCAN+rVV10 gives the cell 0.78 μB, so these moments, and the splitting of any levels, come partly from the coarser one.", "highest_filled_and_lowest_empty_level_from_the_upper_vacuum_eV": {"r²SCAN+rVV10": [-5.14, -5.03], "HSE06+rVV10": [-5.17, -4.88]}, "energy_of_bending_the_sheet_alone_eV": 1.68}, "path": {"about": "From above to below, in r²SCAN+rVV10, without the finer mesh. Energies count from the landing from above, and the images' include the smearing's entropy.", "steps": [{"minimum_eV": 0.0, "height_A": 1.93, "nearest_neighbours_A": {"Hf": [2.81, 2.81, 2.83]}}, {"hop": "climbed", "top_eV": 1.94, "images_height_A": [1.93, 1.8, 1.29, 0.64, 0.0, -0.6, -1.36, -1.81, -1.93], "images_eV": [0.0, 0.19, 1.03, 1.76, 1.94, 1.78, 0.91, 0.18, 0.0], "images_cell_moment_muB": [1.0, 1.0, 1.0, 1.0, 1.0, 1.0, 1.0, 1.0, 1.0]}, {"minimum_eV": 0.0, "height_A": -1.93, "nearest_neighbours_A": {"Hf": [2.81, 2.81, 2.83]}}], "crosses_this_far_from_the_axis_A": 0.0}, "structures": {"about": "Cartesian positions in Å, from r²SCAN+rVV10, of the guest and of 24 of the sheet's atoms about its way.", "cell": [[14.533, 0.0, 0.0], [-7.267, 12.586, 0.0], [0.0, 0.0, 17.0]], "empty": ["Hf -1.06 1.83 0.00", "Hf -2.77 4.80 0.00", "S -0.89 3.70 1.48", "S -2.76 2.62 -1.48", "Hf 2.77 -4.80 0.00", "Hf 1.06 -1.83 0.00", "S 2.75 -2.62 1.48", "S 0.89 -3.70 -1.48", "Hf 2.98 1.72 -0.24", "S 4.49 0.56 1.36", "S 2.60 -0.50 -1.38", "Hf 0.92 4.74 -0.04", "S 2.73 3.61 1.36", "S 0.87 2.50 -1.38", "Hf 4.57 -1.57 -0.05", "S 4.68 2.70 -1.57", "S -4.68 -2.70 1.57", "Hf -4.57 1.57 0.05", "S -2.60 0.50 1.38", "S -4.49 -0.56 -1.36", "Hf -0.92 -4.74 0.05", "Hf -2.97 -1.72 0.24", "S -0.87 -2.50 1.38", "S -2.73 -3.61 -1.36"], "landing_from_above": ["Sb 0.87 0.51 2.12", "Hf -0.90 1.86 0.42", "Hf -2.75 4.76 -0.10", "S -0.93 3.93 1.59", "S -2.60 2.55 -1.35", "Hf 2.75 -4.76 -0.10", "Hf 1.16 -1.71 0.42", "S 2.94 -2.78 1.59", "S 0.91 -3.53 -1.35", "Hf 2.68 1.55 0.20", "S 4.65 0.49 1.45", "S 2.60 -0.55 -1.25", "Hf 0.95 4.76 -0.03", "S 2.75 3.78 1.45", "S 0.83 2.52 -1.25", "Hf 4.60 -1.56 -0.03", "S 4.48 2.58 -1.41", "S -4.71 -2.72 1.52", "Hf -4.53 1.57 -0.04", "S -2.74 0.46 1.42", "S -4.45 -0.58 -1.42", "Hf -0.91 -4.71 -0.04", "Hf -2.99 -1.72 0.26", "S -0.97 -2.61 1.42", "S -2.73 -3.57 -1.42"], "top_of_the_path": ["Sb 0.00 0.00 0.00", "Hf -1.12 2.30 -0.62", "Hf -2.82 4.91 -0.15", "S -0.90 3.78 1.23", "S -3.06 2.87 -1.88", "Hf 2.82 -4.91 0.15", "Hf 1.12 -2.30 0.62", "S 3.06 -2.87 1.88", "S 0.90 -3.78 -1.23", "Hf 2.80 1.68 -0.21", "S 4.42 0.61 1.42", "S 2.47 -0.72 -1.08", "Hf 0.93 4.87 -0.17", "S 2.61 3.61 1.31", "S 1.02 2.84 -1.73", "Hf 4.56 -1.61 0.20", "S 4.57 2.61 -1.54", "S -4.57 -2.61 1.54", "Hf -4.56 1.61 -0.20", "S -2.47 0.72 1.09", "S -4.42 -0.61 -1.42", "Hf -0.93 -4.87 0.17", "Hf -2.80 -1.68 0.21", "S -1.01 -2.84 1.73", "S -2.61 -3.61 -1.31"]}, "notes_on_the_results": {"doubts": ["The finer k-mesh moved r²SCAN+rVV10's binding energy from 3.84 to 4.38 eV, so it probably depends on the cell's size too. On that mesh the guest leaves a band partly filled, which at this coverage costs an energy that a lone atom wouldn't pay.", "The finer k-mesh moved r²SCAN+rVV10's barrier from 1.93 to 2.47 eV, so it probably depends on the cell's size too. On that mesh the guest leaves a band partly filled, which at this coverage costs an energy that a lone atom wouldn't pay."]}, "run_times": ["relaxation with r²SCAN+rVV10 in our DFT code (3 atoms): 8 s on 8 vCPUs (AMD EPYC).", "starting structures, relaxed by the learned potential PET-MAD-S 1.6 (46 atoms): 45 s on 4 vCPUs (AMD EPYC).", "r²SCAN+rVV10 relaxations in our DFT code, with searches for lower electronic states, 19 runs (46 to 47 atoms): 150 to 911 s each on 16 vCPUs (AMD EPYC, Intel Xeon).", "a search for resting places and paths, by the learned potential PET-MAD-S 1.6 (47 atoms): 313 s on 8 vCPUs (Intel Xeon).", "r²SCAN+rVV10 climbing elastic band in our DFT code, with a search for lower electronic states at its top, 2 runs (47 atoms): 1,077 to 1,810 s each on 16 vCPUs (Intel Xeon).", "single points in our DFT code, with searches for lower electronic states, by r²SCAN+rVV10, rev-vdW-DF2, RPBE, 4 runs (1 to 47 atoms): 32 to 584 s each on 16 vCPUs (AMD EPYC, Intel Xeon).", "HSE06+rVV10 single point in our DFT code, started from r²SCAN+rVV10's, with searches for lower electronic states, 2 runs (47 atoms): 26 to 31 s each on one H100.", "single points in our DFT code, with searches for lower electronic states, by r²SCAN+rVV10 (46 atoms): 764 s on 16 vCPUs (Intel Xeon).", "HSE06+rVV10 single point in our DFT code, started from r²SCAN+rVV10's, with searches for lower electronic states, 2 runs (1 to 46 atoms): 19 to 52 s each on one H200.", "r²SCAN+rVV10 relaxation of the solid metal in our DFT code (2 atoms): 20 s on 8 vCPUs (AMD EPYC)."]}